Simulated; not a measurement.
{"formula": "Sr5Ga2F16", "space_group": "Ccce", "property": "spin–orbit splittings at the band edges", "method": {"name": "r²SCAN with spin–orbit coupling", "program": "dft", "known_error": "In our tests on 11 semiconductors with no atom heavier than tellurium, r²SCAN's split-off energies were typically 5% under the measured ones (in Carrier and Wei, arXiv:cond-mat/0403409), while its gaps are usually too narrow, and its spin splittings have had only one test against measurement (Sakano et al., arXiv:1205.3005)."}, "notes": ["The bands, and so the gap, were made self-consistent with spin–orbit coupling, with no atom moved.", "The crystal has an inversion, which with time reversal keeps every level twofold, so no band's spins are split.", "The remaining notes are on the crystal's structure and ground state.", "The gap of a halide in r²SCAN is typically 25 to 35% too narrow, by our tests."], "values": {"r²SCAN_gap_without_the_coupling_eV": 7.35, "r²SCAN_gap_with_the_coupling_eV": 7.34, "valence_top_at": "Γ", "conduction_bottom_at": "Γ", "valence_spin_splitting_meV": 0, "valence_spin_splitting_coefficient_α_eV_Å": 0, "conduction_spin_splitting_meV": 0, "conduction_spin_splitting_coefficient_α_eV_Å": 0}, "structure": {"origin_choice": 2, "cell": {"a": 7.525, "b": 12.625, "c": 14.233}, "sites": [["Sr", "4a", 0, 0.25, 0.25], ["Sr", "8g", 0, 0.25, 0.5335], ["Sr", "8h", 0.25, 0, 0.118], ["Ga", "8h", 0.25, 0, 0.3678], ["F", "16i", 0.0428, 0.0871, 0.8694], ["F", "16i", 0.1405, 0.0816, 0.4625], ["F", "16i", 0.167, 0.0872, 0.2715], ["F", "16i", 0.1894, 0.198, 0.1011]], "relaxed_in": "r²SCAN", "starting_structure": "a guess, made by putting other elements into another crystal's structure, and relaxing or resizing it with learned potentials"}, "ground_state": {"method": "r²SCAN", "program": "dft", "energy_above_hull_meV_per_atom": 4, "magnetic_order": "none"}, "notes_on_the_results": {"notes": ["Without the coupling, neither edge is a threefold level that lies clear of the other bands, so no split-off energy is given."]}, "run_times": {"this_property": ["r²SCAN+SOC single point with band energies (46 atoms, 18 k-points, with a search for the band edges over many further k-points): 44 s on 16 vCPUs (AMD EPYC)."]}}